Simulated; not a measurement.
{"series": "Capture at the (0/-1) level of defects on a site of F in fluorite CaF₂", "what_changes": "the atom that is put in", "about": "These values are gathered from the members' own records, and the series may have further members that aren't given here. A pair of members is compared in the methods that have both. The methods disagree on it if two put it in opposite orders, each by more than any stated margin, and it's otherwise too close to tell if one is within that margin. Signs are counted likewise. A percentage is null where the mean size is within the margin. Agreement between methods doesn't show that they're right.", "quantities": [{"quantity": "the level above the valence band, in eV", "methods_and_checks": ["DFT, in supercells of 120 to 224 sites, with the screened hybrid HSE06, r²SCAN with 1/ε∞ of exact exchange (DD-r²SCAN), the middle-range hybrid HISS and plain r²SCAN. Each has its own band edges and its own curves, along the line between the two charges' minima. A small v is a vacancy. HSE06's levels passed their lab check, missing 55 measured ones, mostly in Si, Ge and GaN, by 0.13 eV on average (10% of the gap), while HISS's and r²SCAN's failed it. HSE06's differences within a host missed by 0.14 eV, nearly their own mean size, its only three in oxides were about 0.4 eV too shallow, and no gate oxide or silicon nitride was checked."], "members": [{"member": "v_F", "HSE06": 8.55, "DD-r²SCAN": 11.06, "HISS": 9.57, "r²SCAN": 7.49}, {"member": "O_F", "HSE06": 4.2, "DD-r²SCAN": 6.87, "HISS": 5.19, "r²SCAN": 3.07}], "agreement": {"margin": 0.03, "all methods": {"on_each_member's_sign": {"agree": 2, "disagree": 0}, "on_each_pair's_order": {"agree": 1, "disagree": 0}}, "DD-r²SCAN against HSE06": {"on_each_member's_sign": {"agree": 2, "disagree": 0}, "on_each_pair's_order": {"agree": 1, "disagree": 0}, "mean_difference": 2.59, "mean_absolute_difference_as_percent_of_the_mean_size": 40.6, "mean_absolute_difference_in_changes_between_members_as_percent_of_their_mean_size": 3.7}, "HISS against HSE06": {"on_each_member's_sign": {"agree": 2, "disagree": 0}, "on_each_pair's_order": {"agree": 1, "disagree": 0}, "mean_difference": 1.0, "mean_absolute_difference_as_percent_of_the_mean_size": 15.8, "mean_absolute_difference_in_changes_between_members_as_percent_of_their_mean_size": 0.7}, "r²SCAN against HSE06": {"on_each_member's_sign": {"agree": 2, "disagree": 0}, "on_each_pair's_order": {"agree": 1, "disagree": 0}, "mean_difference": -1.1, "mean_absolute_difference_as_percent_of_the_mean_size": 17.2, "mean_absolute_difference_in_changes_between_members_as_percent_of_their_mean_size": 1.6}}}, {"quantity": "the mean of the two charges' relaxation energies, in eV", "methods_and_checks": ["DFT, in supercells of 120 to 224 sites, with the screened hybrid HSE06, r²SCAN with 1/ε∞ of exact exchange (DD-r²SCAN), the middle-range hybrid HISS and plain r²SCAN. Each has its own band edges and its own curves, along the line between the two charges' minima. A small v is a vacancy. These missed their lab check: 20 in HSE06, mostly in GaN, were too large by 0.17 eV on average (53% of their mean), as an offset and not a factor, though changes within a host were good to 28%."], "members": [{"member": "v_F", "HSE06": 1.24, "DD-r²SCAN": 1.32, "HISS": 1.29, "r²SCAN": 1.13}, {"member": "O_F", "note": "HSE06's and DD-r²SCAN's rest on an extended curve.", "HSE06": 1.99, "DD-r²SCAN": 2.05, "HISS": 2.02, "r²SCAN": 1.9}], "agreement": {"margin": 0.03, "all methods": {"on_each_member's_sign": {"agree": 2, "disagree": 0}, "on_each_pair's_order": {"agree": 1, "disagree": 0}}, "DD-r²SCAN against HSE06": {"on_each_member's_sign": {"agree": 2, "disagree": 0}, "on_each_pair's_order": {"agree": 1, "disagree": 0}, "mean_difference": 0.07, "mean_absolute_difference_as_percent_of_the_mean_size": 4.3, "mean_absolute_difference_in_changes_between_members_as_percent_of_their_mean_size": 2.7}, "HISS against HSE06": {"on_each_member's_sign": {"agree": 2, "disagree": 0}, "on_each_pair's_order": {"agree": 1, "disagree": 0}, "mean_difference": 0.04, "mean_absolute_difference_as_percent_of_the_mean_size": 2.5, "mean_absolute_difference_in_changes_between_members_as_percent_of_their_mean_size": 2.7}, "r²SCAN against HSE06": {"on_each_member's_sign": {"agree": 2, "disagree": 0}, "on_each_pair's_order": {"agree": 1, "disagree": 0}, "mean_difference": -0.1, "mean_absolute_difference_as_percent_of_the_mean_size": 6.2, "mean_absolute_difference_in_changes_between_members_as_percent_of_their_mean_size": 2.7}}}, {"quantity": "the classical barrier to capturing an electron, in eV, where the level is in the gap and the curves give one under 2.5", "methods_and_checks": ["DFT, in supercells of 120 to 224 sites, with the screened hybrid HSE06, r²SCAN with 1/ε∞ of exact exchange (DD-r²SCAN), the middle-range hybrid HISS and plain r²SCAN. Each has its own band edges and its own curves, along the line between the two charges' minima. A small v is a vacancy. These missed their lab check: half of 16 in HSE06 were 0.12 to 2.3 eV where the measured activation energy is under 0.09, so a high one doesn't show that the real capture is slow."], "members": [{"member": "v_F", "HSE06": 0.02, "DD-r²SCAN": 0.04, "HISS": 0.01, "r²SCAN": 0.07}, {"member": "O_F"}]}]}